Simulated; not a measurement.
{"formula": "C11H12N2O3S", "space_group": "P-1", "property": "relaxed structure and formation energy", "method": {"name": "r²SCAN+rVV10", "program": "dft", "known_error": "On molecular and organic crystals with hydrogen in our tests, none with a Hubbard U, it put 14 formation energies 0.1 eV per atom below their measured enthalpies, and made volumes 5% too small, on average. Its competing phases and elements may have used any of our builds. Put on one zero, their energies agreed within 0.13 meV per atom in nine of ten, but about one magnetic run in fifty ended in another state."}, "notes": ["The hull is built from a list of measured and predicted phases of these elements, in the same method. Most of those were relaxed by a learned potential and then loosely by DFT, which in a few left the potential's cell as it was.", "The formation energy leaves out zero-point energy, which matters with so much hydrogen, and in our tests those of compounds rich in N–H bonds lay 0.06 to 0.19 eV per atom below their measured enthalpies.", "The cohesive energy is relative to free atoms, and not to free molecules.", "An organic compound can lie far above the hull and still keep, since its bonds change only over high barriers.", "The groups are judged by their atoms' distances, and leave out bonds to metals.", "A label such as C1 counts that element's sites, in the structure's order.", "The formation energy is relative to graphite, H₂ molecules, O₂ molecules, N₂ molecules and orthorhombic S₈.", "Our list of phases has no other structure of this formula, so none was compared.", "In a crystal of molecules, the gap in r²SCAN+rVV10 was typically 35 to 45% narrower than by G₀W₀ in our tests."], "values": {"formation_energy_eV_per_atom": -0.279, "energy_above_hull_meV_per_atom": 168, "cohesive_energy_eV_per_atom": 4.9, "band_gap_eV": 3.08, "gap_is_direct": false, "least_direct_gap_eV": 3.11, "density_g_per_cm3": 1.54, "volume_Å3_per_atom": 9.37, "magnetic_order": "none", "covalent_groups_of_non_metals_per_formula_unit": {"C11H12N2O3S": 1}, "dimensions_of_bonding": 0, "is_polar": false, "nearest_neighbours_Å": {"H–O": 1.0, "H–N": 1.01, "C–H": 1.08, "C–O": 1.21, "C–N": 1.33, "C–C": 1.39, "C–S": 1.69}, "neighbours": {"C1": "3 H at 1.09 Å and 1 C at 1.53 Å", "C2, C3, C4, C5 and C6": "1 H at 1.08 to 1.09 Å and 2 C at 1.39 to 1.40 Å (C–C–C 120°)", "C7": "3 C (2 at 1.40 and 1 at 1.48 Å)", "C8": "1 O at 1.23 Å, 1 N at 1.39 Å and 1 C at 1.48 Å", "C9": "1 H at 1.09 Å, 1 N at 1.45 Å and 2 C at 1.51 and 1.53 Å", "C10": "2 O at 1.21 and 1.32 Å (125° apart) and 1 C at 1.51 Å", "C11": "2 N at 1.33 and 1.38 Å (118° apart) and 1 S at 1.69 Å", "H1, H2, H3, H4, H5, H6, H7, H8 and H12": "1 C at 1.08 to 1.09 Å", "H9": "1 N at 1.02 Å, facing 1 O at 1.90 Å (N–H···O 130°)", "H10": "1 N at 1.01 Å, facing 1 O at 2.51 Å (N–H···O 155°)", "H11": "1 O at 1.00 Å, facing 1 S at 2.12 Å (O–H···S 164°)", "O1 and O2": "1 C at 1.21 to 1.23 Å", "O3": "1 H at 1.00 Å and 1 C at 1.32 Å", "N1 and N2": "1 H at 1.01 to 1.02 Å and 2 C at 1.33 to 1.45 Å (C–N–C 122 to 128°)", "S": "1 C at 1.69 Å"}, "lowest_mixture_of_other_formulas": [{"formula": "C", "share_of_atoms": 0.368}, {"formula": "(NH4)2S", "space_group": "Fm-3m", "share_of_atoms": 0.221, "formation_energy_eV_per_atom": -0.377, "structure_is_from": "OQMD"}, {"formula": "(NH4)2CO3·H2O", "space_group": "Pnma", "share_of_atoms": 0.195, "formation_energy_eV_per_atom": -0.855, "structure_is_from": "OQMD"}, {"formula": "H2O", "space_group": "R-3", "share_of_atoms": 0.172, "formation_energy_eV_per_atom": -1.067, "structure_is_from": "the Materials Project"}, {"formula": "(NH4)2S5", "space_group": "P2_1/c", "share_of_atoms": 0.043, "formation_energy_eV_per_atom": -0.3, "structure_is_from": "the Materials Project"}], "energy_above_that_mixture_meV_per_atom": 168}, "structure": {"cell": {"a": 6.931, "b": 8.055, "c": 10.58, "alpha": 87.19, "beta": 76.15, "gamma": 71.47}, "sites": [["C", "2i", 0.1203, 0.482, 0.1239], ["C", "2i", 0.1766, 0.0574, 0.8309], ["C", "2i", 0.173, 0.1141, 0.705], ["C", "2i", 0.198, 0.883, 0.8596], ["C", "2i", 0.1909, 0.9967, 0.6079], ["C", "2i", 0.2185, 0.7648, 0.7626], ["C", "2i", 0.2157, 0.8209, 0.6358], ["C", "2i", 0.2408, 0.6893, 0.5352], ["C", "2i", 0.2988, 0.3966, 0.1903], ["C", "2i", 0.3092, 0.2111, 0.2286], ["C", "2i", 0.343, 0.6398, 0.2949], ["H", "2i", -0.0305, 0.5061, 0.1932], ["H", "2i", 0.1358, 0.6057, 0.0842], ["H", "2i", 0.1301, 0.3969, 0.0443], ["H", "2i", 0.1673, 0.1474, 0.9066], ["H", "2i", 0.1583, 0.2494, 0.6812], ["H", "2i", 0.2044, 0.8389, 0.9576], ["H", "2i", 0.1851, 0.0448, 0.5112], ["H", "2i", 0.2428, 0.6276, 0.7831], ["H", "2i", 0.232, 0.4563, 0.3948], ["H", "2i", 0.3539, 0.8432, 0.3931], ["H", "2i", 0.3545, -0.011, 0.1515], ["H", "2i", 0.4458, 0.3886, 0.1197], ["O", "2i", 0.2051, 0.55, 0.5616], ["O", "2i", 0.3016, 0.1584, 0.3386], ["O", "2i", 0.3301, 0.1137, 0.126], ["N", "2i", 0.2856, 0.4968, 0.3039], ["N", "2i", 0.3112, 0.7332, 0.4081], ["S", "2i", 0.4557, 0.7114, 0.1526]], "relaxed_in": "r²SCAN+rVV10", "before_relaxation": {"source": "a measured one from the Crystallography Open Database", "space_group": "P-1", "cell": {"a": 7.357, "b": 8.083, "c": 10.706, "alpha": 87.39, "beta": 77.13, "gamma": 72.07}, "sites": [["C", "2i", 0.1298, 0.478, 0.1233], ["C", "2i", 0.1847, 0.0476, 0.8255], ["C", "2i", 0.1848, 0.1057, 0.7032], ["C", "2i", 0.2026, 0.8764, 0.851], ["C", "2i", 0.2038, 0.992, 0.6054], ["C", "2i", 0.2226, 0.7613, 0.7537], ["C", "2i", 0.2238, 0.8188, 0.6295], ["C", "2i", 0.2452, 0.6887, 0.529], ["C", "2i", 0.2993, 0.3973, 0.1881], ["C", "2i", 0.3092, 0.2136, 0.2275], ["C", "2i", 0.3409, 0.6399, 0.292], ["H", "2i", 0.0085, 0.4864, 0.183], ["H", "2i", 0.1317, 0.592, 0.0951], ["H", "2i", 0.1421, 0.4065, 0.0508], ["H", "2i", 0.1725, 0.1244, 0.8912], ["H", "2i", 0.172, 0.2221, 0.6861], ["H", "2i", 0.2013, 0.8375, 0.9342], ["H", "2i", 0.2032, 0.0322, 0.5226], ["H", "2i", 0.2352, 0.6451, 0.7715], ["H", "2i", 0.2417, 0.4649, 0.375], ["H", "2i", 0.3397, 0.8286, 0.3955], ["H", "2i", 0.3591, 0.0125, 0.147], ["H", "2i", 0.4211, 0.3937, 0.1267], ["O", "2i", 0.2081, 0.5531, 0.5534], ["O", "2i", 0.2968, 0.1635, 0.3349], ["O", "2i", 0.3352, 0.1145, 0.1262], ["N", "2i", 0.2865, 0.4986, 0.3003], ["N", "2i", 0.3123, 0.7321, 0.4043], ["S", "2i", 0.4461, 0.7119, 0.1538]]}}, "measured": ["Measured at 298 K: a = 7.357 Å, b = 8.083 Å, c = 10.706 Å, α = 87.39°, β = 77.13° and γ = 72.07° (Ngah et al., Acta Crystallographica E, 2006; COD 2207794). The relaxed volume is 7.9% smaller. In the measured cell, the relaxed fractional coordinates put every atom but H within 0.11 Å of its measured place, and every H within 0.29 Å. A measured place of H is often rough, above all where it was found with X-rays, which hardly see H and put it too near the atom that it is bonded to."], "notes_on_the_results": {"notes": ["DFT reaches this structure both by itself and after a learned potential has taken the relaxation's first steps. No distortion of lower symmetry was looked for, except any that an order of spins or orbitals brings, so the crystal may be unstable against one.", "Its volume ends 8% smaller than in the measured structure from which it began. The calculation leaves out thermal and zero-point expansion.", "The strongest bonds, judged by their lengths, form separate C₁₁H₁₂O₃N₂S groups, and the shortest contact between those is H–H at 2.05 Å. Between atoms other than H it is O–S at 3.09 Å.", "No moments survive from a start with parallel spins.", "The band gap is indirect, from the zone-boundary point k = (0.5, 0, 0) to the zone-boundary point k = (0, 0.5, 0). The least direct gap lies at a point near k = (0.39, 0, −0.17). Here k is in the reciprocal axes of the conventional cell."]}, "run_times": {"relaxation_and_ground_state": ["The learned potential PET-MAD, first guess at the structure, which DFT may not use (58 atoms): 29 s on 4 vCPUs (Intel Xeon).", "r²SCAN+rVV10 single point, 2 runs (58 atoms, 18 k-points, spin-polarised): 17 to 22 s each on 16 vCPUs (Intel Xeon).", "r²SCAN+rVV10 relaxation, 5 runs (58 atoms): from 7 s (12 k-points, 2 steps) to 50 s (18 k-points, 17 steps) on 16 vCPUs (Intel Xeon), summing to 2.3 min.", "r²SCAN+rVV10 single point with band energies, 2 runs (58 atoms, 18 k-points): 11 s (bands at 53 k-points) and 32 s (bands at 93 k-points) on 16 vCPUs.", "Together these used 60 vCPU-minutes."]}}